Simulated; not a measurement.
{"formula": "SrSiN2", "space_group": "P2_1/c", "property": "point defect", "of": {"defect": "O on N's site", "site": ["N", "4e", 0.2932, 0.0899, 0.9162]}, "method": {"name": "HSE06 supercell at one k-point, with the atoms held where r²SCAN left them after a search in PBEsol, and corrected for its size", "program": "VASP 6.6.1, with our DFT code for the band gap and the permittivities, and pydefect 0.10.1 for the correction", "known_error": "Twenty donors' levels were 0.13 eV from measured ones on average, but the eight deeper than 0.1 eV were 0.3 off and the worst 1.2."}, "notes": ["Charges from +1 to −1 were calculated, in a supercell of 64 atoms whose images lie 9.6 Å apart. There, at one mean-value k-point, away from Γ, VASP relaxed nine defect structures with PBEsol, and then, with r²SCAN, the best at each charge that the defect held. A relaxation stops, often at its first step in the second functional, once it is predicted to gain under 4 meV more in the first or 8 meV in the second, and that gain is counted. One that runs out of steps may have up to 50 meV left. The size correction (after Kumagai and Oba) uses a static permittivity of 13.7 to 16.0 by axis. Of two sites it is on the one that is lowest at a charge of +1, by 0.10 eV in PBEsol. Its other charges were started only there, and on another site its levels may differ.", "Only the nearest neighbours are listed, so longer bonds may be left out.", "The remaining notes are on the crystal's structure and ground state.", "The gap in r²SCAN is typically 20 to 30% too narrow, by our tests."], "caution": "Some of these results are doubtful; see the notes after them.", "values": {"host_band_gap_eV": 4.08, "stable_charges": [1, -1], "transition_levels": [{"charges": "+1/-1", "above_valence_band_eV": 3.07, "below_conduction_band_eV": 1.0}]}, "structure": {"cell": {"a": 5.995, "b": 7.273, "c": 5.509, "beta": 113.49}, "sites": [["Sr", "4e", 0.1617, 0.0707, 0.3241], ["Si", "4e", 0.3926, 0.6413, 0.4343], ["N", "4e", 0.2819, 0.7274, 0.1188], ["N", "4e", 0.2932, 0.0899, 0.9162]], "relaxed_in": "r²SCAN", "starting_structure": "a measured one from the Crystallography Open Database"}, "ground_state": {"method": "r²SCAN", "program": "our DFT code", "energy_above_hull_meV_per_atom": 0, "magnetic_order": "none"}, "notes_on_the_results": {"notes": ["VASP then ran HSE06 on three of the defect's structures and on the perfect cell, with the atoms held. Those are the states that were stable in r²SCAN or might become so, and the hybrid hasn't tested any other charge. The valence-band top is the perfect cell's highest level, moved by r²SCAN's step from its k-point to the true top, and the gap of 4.1 eV is HSE06's by our DFT code.", "As the Fermi level rises through the gap, the defect's charge goes from +1 to −1. (+1/−1) lies 3.07 eV above the valence-band top and 1.00 eV below the conduction-band bottom. It takes more than one electron at once (negative U), and there the charge 0 lies 0.19 eV higher.", "Counting from the valence-band top, the study from r²SCAN's energies, in the same gap, has (+1/−1) at 3.09 eV.", "At a charge of +1, it has 2 Si at 1.76 to 1.79 Å and 1 Sr at 2.66 Å, where N had 2 Si at 1.77 Å and 1 Sr at 2.58 Å. At a charge of −1, it has 1 Si at 1.66 Å and 1 Sr at 2.37 Å, where N had 2 Si at 1.77 Å and 1 Sr at 2.58 Å (of which 1 Si is now 2.95 Å away), and lies 0.4 Å off the site, and one Si atom has moved 0.8 Å away from the defect's site.", "HSE06 often makes so wide a gap too narrow, by a few tenths of an eV or, in the widest, by over 2 eV, so levels may lie further from one edge or both than is given, and one just inside the true gap may be missed."]}, "run_times": {"this_property": ["Our DFT code, r²SCAN single point (16 atoms, 48 k-points): 7 s on 4 vCPUs (AMD EPYC).", "Our DFT code, HSE06 single point with band energies (16 atoms, 24 k-points, bands at 3 k-points): 47 s on 16 vCPUs (AMD EPYC).", "Our DFT code, r²SCAN single point with band energies (16 atoms, 90 k-points, bands at 4 k-points): 13 s on 4 vCPUs (AMD EPYC).", "Our DFT code, r²SCAN DFPT Γ-point phonons, permittivity and Born charges with their ground state (16 atoms, 48 k-points, further k-points of its own for the field's response): 28 s on 16 vCPUs (AMD EPYC).", "pydefect, finite-size charge corrections, 10 runs: 2 to 3 s each on 4 vCPUs, summing to 24 s.", "Its runs, timed or not, include those on the perfect crystal, and the semilocal search for the defect's structures."]}}